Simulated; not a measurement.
{"title": "A matched pair for the selective deposition of Ru: Ru(acac)₂(CO)₂, with no inhibitor, on Ru(0001) and on ZrO₂", "precursor": "Ru(acac)₂(CO)₂ [bis(acetylacetonato)dicarbonylruthenium]", "co-reactant": "H₂ [hydrogen]", "series": ["Selective deposition: each precursor, with no inhibitor, on two surfaces. The first is bare Ru(0001), and the second is hydroxylated monoclinic ZrO₂(-111), with 4.5 bridging OH per nm²", "Selective deposition: Ru(acac)₂(CO)₂ [bis(acetylacetonato)dicarbonylruthenium], with no inhibitor, on two surfaces. The first is bare Ru(0001), and the second is each member in turn"], "method": "Plane-wave PAW DFT, on periodic slabs. Learned potentials quenched any glass and proposed the poses and paths, and r²SCAN+rVV10 refined the lowest, so it gives the structures, bond lengths and charges. The other functionals' energies are single points on those structures, with hybrids only where the slab has a gap. A lower pose or path may exist, and only a few sorts of first reaction were searched.", "known_errors": "Such calculations failed our test of whether they predict a measured selectivity. A kinetic rule, which we fixed beforehand, turned their energies into a call of growth on one surface, on the other, or with no selectivity. It was right for 22 of 50 published cases (44%), where always saying “no selectivity” is right for 25. Of the 25 selective cases it got 6 and had 3 backwards, and it called 9 of the other 25 selective. Where all the functionals agreed it was right for 19 of 38. On 24 further cases it got 11, as does that same guess. This tests the slabs, the energies and that rule together, and says nothing of any one energy's accuracy. The simpler comparisons of rates that are given here weren't tested themselves, and neither they nor the methods' agreement should be read as a forecast of whether or where a film grows. Each surface is one small, ideal patch, which is taken to stay as it is. A rate is that of the most reactive site that was found, however scarce, so a face with few such sites can seem as reactive as one with many. Steps, grain boundaries, dirt, later reactions, the precursor's decomposition in the gas and the growth of nuclei are left out, so a ratio of first steps' rates isn't a film's selectivity. This method's transition states missed our check against measurements: r²SCAN+rVV10 put 18 of 19, mostly of small molecules on silicon and metals, lower against the gas than experiments do, and was off by 0.38 eV on average (76% of their mean size, or 3.7 decades in a rate at 250 °C), and rev-vdW-DF2 by 0.30 eV (59%). A second check judged r²SCAN+rVV10's mean errors by pass marks that we fixed beforehand. Its measurements are mostly of small molecules, and its desorptions mostly of weakly bound ones, near 200 K. The 55 free-energy barriers to desorption from metals were 22% off, mostly too high, which passes, but is no better than guessing one value for all (rev-vdW-DF2 was 30% off, mostly too low, and misses). Without Au and Ag r²SCAN+rVV10's error is 32%, which would miss. The 31 on bare oxides and graphite were 18% off, which passes (rev-vdW-DF2 was 29% off, and misses). The 20 prefactors of desorption were 1.5 decades off, mostly too high, which only just passes, but is no better than guessing one value for all. The 16 free-energy barriers to a first reaction on metals were 26% off, mostly too low, which misses (rev-vdW-DF2 was 26% off, mostly too low, and misses). The 14 free-energy barriers to a layer's decomposition on metals were 51% off, mostly too high, which misses, and is no better than guessing one value for all (rev-vdW-DF2 was 50% off, and misses). The worst was four times too high, in a perfect layer that left its fragments no free site, and 3 more layers gave no value. The 10 chances that a precursor reacts at a collision were 4.2 decades off, too high in 8, which misses, and is no better than guessing one value for all (rev-vdW-DF2 was 4.0 decades off, too high in 8, and misses). About half of those references are our estimates from the dose that saturates a face, whereas the calculation is for its best site. The 12 chances that H₂ or CH₄ reacts at a collision with a metal were 1.6 decades off, too high in 12, which passes (rev-vdW-DF2 was 1.0 decades off, too high in 10, and passes). The 43 full layers' densities were 27% off, which misses. On metals the outcome was right for 42 of 43 molecules that react on heating, and 18 of 27 that leave whole, which misses. Another 5 of its slowest cases hadn't ended. No rate was checked for a precursor of Mo, Ru or Hf, on a native oxide, or for any precursor on a layer.", "definitions": "Energies are electronic ones, in eV, with no zero-point term. A binding energy, a top and a reaction energy count from the surface and the molecule apart, and are negative where they lie lower. A reaction's top is its highest saddle, or what stands in for one, and its products may lie higher still. Its barrier is that top above the whole molecule's bound state, as it's given. No barrier was searched between that state and the gas or a path's start, so the desorption barrier is taken as the binding's size. A reaction's values are those of the site where its path was followed, and its product may lie lower at another. A table of the fastest reaction's rates takes each method's own fastest at each temperature. A star marks what is bound to the surface, and ·H a molecule or ligand that has taken up a hydrogen.", "rates": {"about": "Rates are by transition-state theory, from each named method's energies on r²SCAN+rVV10's structures, with a value for each temperature. The spread is the range of the methods' logarithms. rev-vdW-DF2 and optB88-vdW are close kin, so their agreement shows little. Gases are ideal, with their translation, rigid rotation, symmetry number and spin. Calculated vibrations are r²SCAN+rVV10's harmonic ones, of the whole molecule and of the surface's light atoms that it engages. A small imaginary one counts as real, and any under 50 cm⁻¹ is raised to that. Estimated vibrations come from a rule of ours, which turns a gas's rigid motions into soft vibrations and is fitted to calculated ones, so their prefactors are only typical ones. On 919 calculated states, most of them outside that fit, it misses the free energy's thermal part by 12% on average (about 13-fold in a rate at 280 °C), and by far more with bulky ligands, so it's shifted to match a like calculated state where there is one. Every site is taken to cover 0.2 nm², to match the calculated one, to ignore its neighbours and to trap each molecule that strikes it while it's empty. Desorption follows from that by detailed balance. “At once” marks a constant over kT/h, about 10¹³ s⁻¹, where this theory fails and no spread is given. A reaction's rate is how fast an unreacted site is converted for good, if that were its only reaction. A product can fall back until its by-product leaves, or until a further step uses it up, which is assumed to take a second. Only the time that a site spends unreacted is counted, so a rate can exceed that step's. An H atom that splits off an arriving molecule on a metal is assumed not to return. The rate includes the wait for a molecule, so it can't exceed the collisions, and methods that all reach that limit may still differ on the barrier. Tunnelling, other conformers and a weakly bound molecule's free gliding are left out, so the spread isn't the whole error. These are single steps on an ideal face, and not rates of growth.", "celsius": [150, 250, 350], "pressures_Pa": {"precursor": 10, "co-reactant": 100}}, "surfaces": {"Ru(0001)": {"is": "bare Ru(0001)", "work_function_eV": {"r²SCAN+rVV10": 5.14}}, "ZrO₂": {"is": "hydroxylated monoclinic ZrO₂(-111), with 4.5 bridging OH per nm²", "note": "Every OH bridges two Zr, whereas half of those on the like face of HfO₂ are terminal, so the two differ in their sites as well as their cation.", "slab's_band_edges_from_the_vacuum_eV": {"r²SCAN+rVV10": {"highest_filled": -6.52, "lowest_empty": -2.09}, "HSE06-D3(BJ)": {"highest_filled": -7.22, "lowest_empty": -1.67}}}}, "precursor_on_the_clean_surfaces": {"Ru(0001)": {"cell": "1.57 nm², 100 atoms before the gas, 3×3 k-points and 540 eV", "doubts": ["Some of these results are doubtful; see the notes after them."], "whole_molecule": {"held_by": "5 bonds between its C and the face's Ru, 3 bonds between its Ru and the face's Ru and 4 bonds between its O and the face's Ru", "shortest_distances_Å": {"its C to the face's Ru": 2.04, "its Ru to the face's Ru": 2.56, "its O to the face's Ru": 2.09}, "its_most_stretched_bond": "Ru–O, by 116%", "bader_charge_of_the_bound_molecule_e": -1.45, "binding_energy_eV": {"r²SCAN+rVV10": -4.32, "rev-vdW-DF2": -3.51, "optB88-vdW": -3.38, "spread": "0.94 eV (22%)"}, "vibrations": "calculated", "desorption": {"log10_prefactor_per_second_at_250_C": 20.9, "log10_rate_constant_per_second": {"r²SCAN+rVV10": [-31.3, -21.3, -14.5], "rev-vdW-DF2": [-21.7, -13.5, -8.0], "optB88-vdW": [-20.1, -12.2, -6.9], "spread": [11.2, 9.1, 7.6]}}}, "fastest_reaction_by_r²SCAN+rVV10_at_250_C": {"equation": "Ru(acac)₂(CO)₂ → C₁₂H₁₃O₆Ru* + H*, by C–H scission", "doubts": ["Some of these results are doubtful; see the notes after them."], "sort": "scission of one of its C–H bonds", "lengths_at_its_top_Å": {"C–H, parting": 1.4}, "bader_charge_of_the_gas's_atoms_at_its_end_e": -1.39, "reaction_energy_eV": {"r²SCAN+rVV10": -4.4, "rev-vdW-DF2": -3.51, "optB88-vdW": -3.37, "spread": "1.03 eV (23%)"}, "vibrations": "calculated and estimated", "log10_prefactor_per_second_at_250_C": 12.0, "notes_on_the_results": {"doubts": ["By r²SCAN+rVV10 at 250 °C its H could return within a second, so its rate holds only if that H is carried off.", "Its reaction energy is that of a lower form of the product, to which no way was calculated."]}}, "other_reactions": [{"equation": "Ru(acac)₂(CO)₂ → Ru(acac)₂(CO)* + CO*", "doubts": ["Some of these results are doubtful; see the notes after them."], "r²SCAN+rVV10": {"reaction_energy_eV": -4.27}, "notes_on_the_results": {"doubts": ["At 250 °C its product mostly falls back.", "Its reaction energy is that of a lower form of the product, to which no way was calculated."]}}, {"equation": "Ru(acac)₂(CO)₂ → Ru(acac)(CO)₂* + acac*", "doubts": ["Some of these results are doubtful; see the notes after them."], "r²SCAN+rVV10": {"reaction_energy_eV": -4.32}, "notes_on_the_results": {"doubts": ["At 250 °C its product mostly falls back.", "One of its bonds parts where no saddle was located, so its saddle is that of another stage.", "On its path the molecule comes near its periodic image, so the values include that contact.", "Its reaction energy is that of a lower form of the product, to which no way was calculated."]}}], "notes_on_the_results": {"doubts": ["The bound molecule has a bond far longer than in the gas (Ru–O, by 116%), so it's only loosely called whole. Its binding, and the barriers that count from it, are those of a molecule that has already opened or partly come apart."]}}, "ZrO₂": {"cell": "1.33 nm², 126 atoms before the gas, 1×1 k-points and 540 eV", "doubts": ["Some of these results are doubtful; see the notes after them."], "whole_molecule": {"held_by": "2 bonds between its O and the face's Zr, 1 bond between its Ru and the face's O and 2 hydrogen bonds between its O and the face's H", "shortest_distances_Å": {"its O to the face's Zr": 2.32, "its Ru to the face's O": 2.06, "its O to the face's H": 1.79}, "its_most_stretched_bond": "Ru–O, by 90%", "bader_charge_of_the_bound_molecule_e": -0.17, "binding_energy_eV": {"r²SCAN+rVV10": -2.11, "rev-vdW-DF2": -1.64, "optB88-vdW": -2.1, "HSE06-D3(BJ)": -2.32, "ωB97M-V": -2.26, "spread": "0.68 eV (32%)"}, "vibrations": "calculated", "desorption": {"log10_prefactor_per_second_at_250_C": 21.4, "log10_rate_constant_per_second": {"r²SCAN+rVV10": [-2.7, 1.9, 5.0], "rev-vdW-DF2": [2.9, 6.4, 8.8], "optB88-vdW": [-2.6, 2.0, 5.1], "HSE06-D3(BJ)": [-5.2, -0.1, 3.4], "ωB97M-V": [-4.4, 0.6, 3.9], "spread": [8.1, 6.5, 5.4]}}}, "fastest_reaction_by_r²SCAN+rVV10_at_250_C": {"equation": "Ru(acac)₂(CO)₂ → Ru(acac)(CO)₂* + acac*", "doubts": ["Some of these results are doubtful; see the notes after them."], "sort": "scission of its Ru–acac bond", "lengths_at_its_top_Å": {"Ru–O, parting": 3.09, "Ru–O, forming": 2.06, "O–Zr, forming": 2.9}, "bader_charge_of_the_gas's_atoms_at_its_end_e": -0.33, "reaction_energy_eV": {"r²SCAN+rVV10": -2.21, "rev-vdW-DF2": -1.65, "optB88-vdW": -2.11, "HSE06-D3(BJ)": -2.48, "ωB97M-V": -2.42, "spread": "0.83 eV (38%)"}, "vibrations": "calculated", "log10_prefactor_per_second_at_250_C": 14.0, "notes_on_the_results": {"doubts": ["Its saddle is that of one stage of the reaction, and wasn't joined to the reactants and the product, so a higher one may lie on the way.", "On its path the molecule comes near its periodic image, so the values include that contact.", "Its reaction energy is that of a lower form of the product, to which no way was calculated."]}}, "other_reactions": [{"equation": "Ru(acac)₂(CO)₂ → RuC₁₂H₁₄O₆*, with new covalent bonds", "doubts": ["Some of these results are doubtful; see the notes after them."], "r²SCAN+rVV10": {"reaction_energy_eV": -1.69}, "notes_on_the_results": {"doubts": ["Its saddle is very loose, or another motion's."]}}, {"equation": "Ru(acac)₂(CO)₂ → Ru(acac)₂(CO)* + CO", "r²SCAN+rVV10": {"reaction_energy_with_the_by_product_in_the_gas_eV": -0.14, "the_same_with_the_product_settled_to_a_lower_form_which_the_rates_do_not_use_eV": -0.37}}], "notes_on_the_results": {"doubts": ["The bound molecule comes within 2.4 Å of its periodic image, so its energy includes that contact.", "The face has rearranged under the bound molecule, in that 1 of its Zr–O bonds parted. The binding includes that, and no barrier to it was searched for.", "The bound molecule has a bond far longer than in the gas (Ru–O, by 90%), so it's only loosely called whole. Its binding, and the barriers that count from it, are those of a molecule that has already opened or partly come apart.", "D3's coefficients for Ru switch near these structures, by a step of about 0.12 eV for each such atom, so HSE06-D3(BJ)'s values are less sure."]}}}, "co_reactant_on_the_clean_surface": {"Ru(0001)": {"cell": "1.01 nm², 64 atoms before the gas, 3×3 k-points and 510 eV", "doubts": ["Some of these results are doubtful; see the notes after them."], "whole_molecule": {"held_by": "2 bonds between its H and the face's Ru", "shortest_distances_Å": {"its H to the face's Ru": 1.7}, "its_most_stretched_bond": "H–H, by 28%", "bader_charge_of_the_bound_molecule_e": -0.07, "binding_energy_eV": {"r²SCAN+rVV10": -0.68, "rev-vdW-DF2": -0.51, "optB88-vdW": -0.43, "spread": "0.25 eV (37%)"}, "vibrations": "calculated", "desorption": {"log10_prefactor_per_second_at_250_C": 14.7, "log10_rate_constant_per_second": {"r²SCAN+rVV10": [7.1, 8.5, 9.5], "rev-vdW-DF2": [9.1, 10.2, 10.9], "optB88-vdW": [10.1, 11.0, 11.6], "spread": [3.0, 2.5, 2.1]}}}, "fastest_reaction_by_r²SCAN+rVV10_at_250_C": {"equation": "H₂ → H* + H*", "doubts": ["Some of these results are doubtful; see the notes after them."], "sort": "scission of its H–H bond", "lengths_at_its_top_Å": {"H–H, parting": 1.17}, "bader_charge_of_the_gas's_atoms_at_its_end_e": -0.56, "barrier_eV": {"r²SCAN+rVV10": 0.02, "rev-vdW-DF2": 0.03, "optB88-vdW": 0.04, "spread": "0.02 eV"}, "top_eV": {"r²SCAN+rVV10": -0.66, "rev-vdW-DF2": -0.48, "optB88-vdW": -0.38, "spread": "0.28 eV (42%)"}, "reaction_energy_eV": {"r²SCAN+rVV10": -1.38, "rev-vdW-DF2": -1.17, "optB88-vdW": -1.04, "spread": "0.34 eV (25%)"}, "vibrations": "calculated", "notes_on_the_results": {"doubts": ["By r²SCAN+rVV10 at 250 °C its H could return within a second, so its rate holds only if that H is carried off."]}}, "log10_rate_of_the_fastest_reaction_per_site_per_second": {"r²SCAN+rVV10": [6.3, 6.2, 6.2], "rev-vdW-DF2": [6.3, 6.2, 6.2], "optB88-vdW": [6.3, 6.2, 6.2], "spread": [0.0, 0.0, 0.0]}, "notes_on_the_results": {"doubts": ["The bound molecule has a bond far longer than in the gas (H–H, by 28%), so it's only loosely called whole."]}}}, "co_reactant_on_what_the_precursor_leaves_at_250_C": {"ZrO₂": {"the_fragment": "It's the product of Ru(acac)₂(CO)₂ → Ru(acac)(CO)₂* + acac*. The fragment is taken as given. By r²SCAN+rVV10 at 250 °C and 10 Pa it forms at 10^0.3 s⁻¹ for each site, and falls back at 10^-0.8 s⁻¹. That first reaction has doubts of its own. An atom that is called the face's may be the fragment's.", "cell": "1.33 nm², 159 atoms before the gas, 1×1 k-points and 540 eV", "whole_molecule": {"held_by": "no bond or hydrogen bond, going by distances", "shortest_distances_Å": {"its H to the face's O": 2.64}, "bader_charge_of_the_bound_molecule_e": 0.0, "binding_energy_eV": {"r²SCAN+rVV10": -0.08, "rev-vdW-DF2": -0.09, "optB88-vdW": -0.12, "HSE06-D3(BJ)": -0.11, "ωB97M-V": -0.11, "spread": "0.04 eV"}, "vibrations": "calculated", "desorption": {"log10_prefactor_per_second_at_250_C": 12.7, "log10_rate_constant_per_second": {"r²SCAN+rVV10": [12.8, 12.8, 12.8], "rev-vdW-DF2": [12.7, 12.7, 12.7], "optB88-vdW": [12.4, 12.4, 12.5], "HSE06-D3(BJ)": [12.4, 12.5, 12.5], "ωB97M-V": [12.5, 12.6, 12.6], "spread": [0.4, 0.4, 0.3]}}}, "fastest_reaction_by_r²SCAN+rVV10_at_250_C": {"equation": "Ru(acac)(CO)₂* + H₂ → RuH(CO)₂* + Hacac", "doubts": ["Some of these results are doubtful; see the notes after them."], "sort": "transfer of its hydrogen to the fragment's acac", "lengths_at_its_top_Å": {"H–H, parting": 0.93, "H–O, forming": 1.28, "Ru–H, forming": 1.72}, "barrier_eV": {"r²SCAN+rVV10": 1.34, "rev-vdW-DF2": 1.35, "optB88-vdW": 1.4, "HSE06-D3(BJ)": 1.25, "ωB97M-V": 1.43, "spread": "0.18 eV (13%)"}, "top_eV": {"r²SCAN+rVV10": 1.26, "rev-vdW-DF2": 1.26, "optB88-vdW": 1.28, "HSE06-D3(BJ)": 1.13, "ωB97M-V": 1.32, "spread": "0.19 eV (15%)"}, "reaction_energy_with_the_by_product_in_the_gas_eV": {"r²SCAN+rVV10": 1.77, "rev-vdW-DF2": 1.49, "optB88-vdW": 1.83, "HSE06-D3(BJ)": 1.49, "ωB97M-V": 1.76, "spread": "0.34 eV (19%)"}, "desorption_barrier_of_the_by_product_eV": {"r²SCAN+rVV10": 0.56, "rev-vdW-DF2": 0.29, "optB88-vdW": 0.6, "HSE06-D3(BJ)": 0.46, "ωB97M-V": 0.57, "spread": "0.31 eV (55%)"}, "vibrations": "calculated", "log10_prefactor_per_second_at_250_C": 10.3, "notes_on_the_results": {"doubts": ["A stretch of its way has no located saddle, and a higher one may lie there."]}}, "log10_rate_of_the_fastest_reaction_per_site_per_second": {"r²SCAN+rVV10": [-12.3, -9.1, -7.0], "rev-vdW-DF2": [-12.0, -9.0, -7.0], "optB88-vdW": [-12.9, -9.3, -7.2], "HSE06-D3(BJ)": [-10.5, -7.8, -6.0], "ωB97M-V": [-12.8, -9.6, -7.5], "spread": [2.4, 1.8, 1.5]}}}, "comparison": {"about": "These are calculated steps on ideal slabs, and no forecast of whether or where a film grows, even where the methods agree. A rule that we built on such steps called 22 of 50 published cases of selective deposition rightly (44%), where always saying “no selectivity” gets 25. What follows comes from the same states as the rates above. The precursor's uptake is how often an empty site gains it for at least a second. Where the bound molecule stays that long, every collision is assumed to count, less any that a calculated saddle before that state turns back. Otherwise it's the collisions times the chance of its likeliest reaction that leaves its central atom there. It has a range where a product can fall back or carry that atom off, or where the whole molecule, if it ignored its neighbours, would fill most sites but leaves within a second, as the further step that uses that state up takes a second or no time. Where r²SCAN+rVV10 has a by-product leave within that second, its calculated exit is the further step, and gives no range.", "log10_of_the_precursor's_uptake_on_Ru(0001)_over_that_on_ZrO₂": {"r²SCAN+rVV10": [0.0, "0.0 to 1.7", "2.6 to 4.1"], "rev-vdW-DF2": ["0.0 to 4.9", 6.2, "5.7 to 8.6"], "optB88-vdW": [0.0, "0.0 to 1.9", "2.3 to 4.9"], "spread": [4.9, 6.2, 4.5]}, "at_250_C": "By r²SCAN+rVV10, on Ru(0001) the precursor binds by 4.3 eV and stays, and is assumed to be taken up at every collision, which is an upper limit, as any barrier on its way in is left out. On Ru(0001) its bound state already has a bond far longer than in the gas, and so is partly reacted. On ZrO₂ the precursor is taken up by reacting (Ru(acac)₂(CO)₂ → Ru(acac)(CO)₂* + acac*), at about 10^2 s⁻¹, or at about 10^4 s⁻¹ if the whole molecule, which fills most sites but leaves within a second, is used up at once. On ZrO₂ that uptake is an empty site's, but most sites hold the whole molecule, and so react at about 10^0 s⁻¹. On ZrO₂ part of that reaction's way has no calculated top, so the rate may be too high. Its calculated uptake is left undecided between the two by r²SCAN+rVV10 and optB88-vdW, but at least tenfold faster on Ru(0001) by rev-vdW-DF2. It's over 1 s⁻¹ on both by r²SCAN+rVV10 and optB88-vdW."}}